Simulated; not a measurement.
{"property": "capture of carriers at a defect's level", "host": "wurtzite AlN", "formula": "AlN", "space_group": "P6_3mc", "defect": "Cr on a site of Al", "symbol": "Cr_Al", "level": "(+2/+1)", "series": ["Capture at the levels of Cr_Al in wurtzite AlN", "Capture at the (+2/+1) level of Cr_Al in wurtzite AlN, alone and with a neighbouring defect", "Capture at the (+2/+1) level of defects on a site of Al in wurtzite AlN", "Capture at the (+2/+1) level of Cr on a cation's site, in several hosts"], "method": "Every value is calculated by DFT, and not measured, in our plane-wave PAW DFT code. Each is under its method's name: the screened hybrid HSE06; DD-r²SCAN, which is r²SCAN with a share of 1/ε∞ = 0.236 of unscreened exact exchange; the middle-range hybrid HISS; or plain r²SCAN, whose gap is too narrow. The cell has 160 sites, on r²SCAN's lattice, with one mean-value k-point and smooth cutoffs centred on 480 eV (HSE06 and HISS) and 510 eV (DD-r²SCAN and r²SCAN). Each charge's start came from a search of many sites, shapes and spins in r²SCAN and HSE06. HSE06 relaxed those starts. To find two states that a downhill path joins, one charge's structure is then given the other charge and relaxed. Each method relaxed both states at those spins, and followed each along the line through the minima, with closed shells kept unpolarised. Lower electronic states were searched for at both minima's structures, and not at the other points. The points take a looser SCF tolerance than the default, which moved a test's energy by under 0.2 meV. Where the carrier leaves its orbital on the defect, the difference of the two curves is extended as a straight line. Levels have Kumagai and Oba's correction (Phys. Rev. B 89, 195205), and count from that method's own band edges. The ions beyond the cell are added, as a second vibration that a point charge displaces, to the relaxation energies, Huang–Rhys factors, light, barriers and cross-sections. Cross-sections follow Alkauskas, Yan and Van de Walle (Phys. Rev. B 90, 075202), on each method's anharmonic curves. All take HSE06's electron–phonon coupling with the bands within 26 meV of the edge, uncorrected for the cell's charge, and a point charge's Sommerfeld factor at HSE06's harmonic mean mass. That analysis is by our own code. There is no spin–orbit coupling, dispersion term, vibrational entropy or narrowing of the gap by vibrations.", "lab_check": {"result": "This kind missed most of the marks that were set before it was compared with measurements. Only its levels passed. The figures are HSE06's, mostly for Si, Ge and GaN, and no gate oxide or silicon nitride was checked.", "levels": "Passed in HSE06 and DD-r²SCAN, and missed in the other two. 55 of 57 were found, and missed by 0.13 eV on average (10% of the gap), and by up to 0.67. DD-r²SCAN's missed by 0.13, HISS's by 0.18 and r²SCAN's by 0.28. Differences within a host missed by 0.14 eV, which is 90% of their mean size, though those over 0.2 eV had the right sign in 93% of pairs. The only three in oxides (Ga₂O₃ and ZnO) were all about 0.4 eV too shallow (34 to 71% of their depth). HSE06's gaps of GaN and AlN are 8% too narrow, and the other hybrids' 5 to 16% too wide. Oxides' gaps may be further off.", "relaxation_energies": "Missed. 20 were too large by 0.17 eV on average (53% of the measured mean), as an offset and not a factor, and the other hybrids' were larger still. In GaN about 0.07 eV of that comes from how the measured ones are defined. Changes within a host were good to 28%, and those over 0.1 eV had the right sign in 96% of pairs. Ten phonon energies were 37% too low, largely as they leave out the ions beyond the cell.", "light": "Missed. All 16 energies were too low, by 0.45 eV on average (17%; DD-r²SCAN's missed by 12% and HISS's by 11%) and by up to 1.3 in ZnO, though changes over 0.2 eV within a host all had the right sign. Ten widths in GaN were within 11% on average, but their order was unreliable.", "cross_sections": "Missed badly. 30 of 44 got a value. The 16 that release under three times their relaxation energy were off by a median factor of 10, and by up to 10⁵. The other 14 were off by a median factor of about 6,000, and by up to 10¹⁰ or more, nearly all too low, as were all 7 at attractive centres.", "barriers": "Missed. The cross-sections' own had a value for only 11, which missed by 0.02 eV on average, or as much as their size. Of the 16 classical barriers on the curves, 8 were under 0.1 eV, and the rest were 0.12 to 2.3 eV. So a high barrier or a small cross-section here doesn't show that the real capture is slow."}, "known_error": "A random sample, of 69 levels of 25 defects, was repeated in HSE06 in a cell about twice as large, at one k-point. In gaps over 2 eV the levels moved by 0.3% of the gap on average, the relaxation energies by 1.5% of their mean and the barriers by 5% of theirs. In narrower gaps those were 1.3%, 7% and 27%, the last mostly in a few cases. Cross-sections typically moved under twofold, but at worst by over 10⁵ (in Ge). By the later, fuller set of those repeats, about one in nine distances between the minima, and one in seven Huang–Rhys factors, moved by 10% or more. Searching 26 crossings in all coordinates changed their barriers by about 20% of their mean, and lowered 5 by over 0.1 eV. In a small cell, VASP's HSE06 repeated 172 sums of the two relaxation energies to 0.3% of their mean in the wider gaps, and to 0.5% in the narrower. In one more it ended in another electronic state, and was 55% higher. A barrier that rests on an extended curve is rough. Searching 47 defects again, with three times the random moves, found a state that was over 0.1 eV lower at 5 of their 154 stable charges (3%), all in oxides.", "definitions": "Q is the mass-weighted distance along the straight line from the higher charge's minimum (x = 0) to the lower's (x = 1). A charge's relaxation energy is its energy at the other's structure above its own minimum. Its phonon energy is from the cell's curvature along Q about that minimum, and its Huang–Rhys factor counts the phonons in its relaxation. A barrier on the curves is the least classical energy at which the two states meet, with the carrier at its band's edge. Tunnelling or a crossing off the line can make a real activation energy far lower, and a repulsive centre's field adds to it. Marcus's is (released − λ)²/4λ, for the mean relaxation energy λ, where the two are within twofold. A capture is inverted if it releases more than the final charge's relaxation energy. Light's energies are vertical ones, between the level and that band's edge. They're given where they lie in the gap and both charges keep the carrier on the defect, and don't show that it glows. A width is at half height, for a Gaussian. It takes one vibration along the line for all those in the cell, and so is narrower than they would give wherever soft and stiff ones both take part. A cross-section is for direct capture by many phonons alone, into one final structure, and is the coefficient over √(3kT/m), with the density-of-states mass. It leaves out capture through excited or hydrogen-like states, other vibrations, Auger capture and light, so a real one can be far larger. The carrier is taken to be in its band, though many oxides trap holes by themselves. A host's atom between the sites, with an empty site beside it, has sometimes just swung aside by about 1 Å, with its bonds whole. A small v is a vacancy.", "band_gap_eV": {"HSE06": 5.59, "DD-r²SCAN": 6.65, "HISS": 6.62, "r²SCAN": 4.91}, "level_above_valence_band_eV": {"HSE06": 0.14, "DD-r²SCAN": 0.34, "HISS": 0.17, "r²SCAN": 0.01}, "distance_between_the_minima_u½Å": {"HSE06": 0.8, "DD-r²SCAN": 0.82, "HISS": 0.85, "r²SCAN": 0.75}, "longest_move_of_an_atom_Å": {"HSE06": 0.07, "DD-r²SCAN": 0.08, "HISS": 0.08, "r²SCAN": 0.07}, "part_of_each_relaxation_energy_from_ions_beyond_the_cell_eV": 0.2, "states": [{"charge": 2, "net_spin_μB": 1, "structure_in_HSE06": "One Cr lies on a 4-fold site of Al, with 4 N at 1.79 to 1.81 Å.", "relaxation_energy_eV": {"HSE06": 0.71, "DD-r²SCAN": 0.74, "HISS": 0.8, "r²SCAN": 0.61}, "phonon_energy_meV": {"HSE06": 84, "DD-r²SCAN": 84, "HISS": 85, "r²SCAN": 81}, "Huang_Rhys_factor": {"HSE06": 7.9, "DD-r²SCAN": 8.2, "HISS": 8.8, "r²SCAN": 6.8}}, {"charge": 1, "net_spin_μB": 2, "structure_in_HSE06": "One Cr lies on a 4-fold site of Al, with 4 N at 1.86 to 1.88 Å.", "relaxation_energy_eV": {"HSE06": 0.75, "DD-r²SCAN": 0.79, "HISS": 0.84, "r²SCAN": 0.66}, "phonon_energy_meV": {"HSE06": 83, "DD-r²SCAN": 84, "HISS": 84, "r²SCAN": 82}, "Huang_Rhys_factor": {"HSE06": 8.4, "DD-r²SCAN": 8.8, "HISS": 9.4, "r²SCAN": 7.4}}], "electron_capture": {"reaction": "Cr_Al(+2) + e⁻ → Cr_Al(+1)", "centre": "attractive", "energy_released_eV": {"HSE06": 5.45, "DD-r²SCAN": 6.31, "HISS": 6.45, "r²SCAN": 4.9}, "barrier_on_the_curves_eV": {"HSE06": "over 2.5", "DD-r²SCAN": "over 2.5", "HISS": "over 2.5", "r²SCAN": "over 2.5"}, "Marcus's_barrier_eV": {"HSE06": "over 2.5", "DD-r²SCAN": "over 2.5", "HISS": "over 2.5", "r²SCAN": "over 2.5"}, "emitted_light_eV": {"HSE06": 4.7, "DD-r²SCAN": 5.52, "HISS": 5.61, "r²SCAN": 4.24}, "its_width_at_0_K_eV": {"HSE06": 0.63, "DD-r²SCAN": 0.64, "HISS": 0.66, "r²SCAN": 0.59}, "doubts_on_the_cross_section": "In HSE06 the capture releases over three times its relaxation energy, where one vibration gives far too little, and other routes usually take over. The coupling is that of one of several orbitals of nearly the same energy, so the carrier's own may differ. An attractive centre often captures much faster through its hydrogen-like states.", "direct_multiphonon_cross_section_at_300_K_cm²": {"HSE06": "under 1e-24", "DD-r²SCAN": "under 1e-24", "HISS": "under 1e-24", "r²SCAN": "under 1e-24"}, "in_HSE06": {"coupling_eV_per_u½Å": 0.012, "coupling_taken_at": "Cr_Al(+1)", "Sommerfeld_factor_at_300_K": 22.0}}, "hole_capture": {"reaction": "Cr_Al(+1) + h⁺ → Cr_Al(+2)", "centre": "repulsive", "energy_released_eV": {"HSE06": 0.14, "DD-r²SCAN": 0.34, "HISS": 0.17, "r²SCAN": 0.01}, "barrier_on_the_curves_eV": {"DD-r²SCAN": 0.06}, "Marcus's_barrier_eV": {"HSE06": 0.12, "DD-r²SCAN": 0.06, "HISS": 0.13, "r²SCAN": 0.16}, "absorbed_light_that_frees_the_carrier_eV": {"HSE06": 0.89, "DD-r²SCAN": 1.12, "HISS": 1.01, "r²SCAN": 0.67}, "doubts_on_the_cross_section": "With the coupling at Cr_Al(+1) instead, HSE06 gives 3.9e-21 cm².", "direct_multiphonon_cross_section_at_300_K_cm²": {"HSE06": 2.8e-23, "DD-r²SCAN": 2e-22, "HISS": 2.2e-23, "r²SCAN": 5.1e-24}, "its_range_among_the_hybrids_in_decades": 1.0, "in_HSE06": {"coupling_eV_per_u½Å": 0.0008, "coupling_taken_at": "Cr_Al(+2)", "Sommerfeld_factor_at_300_K": 0.0011, "coefficient_at_300_K_cm³_per_s": 2.6e-16, "cross_section_cm²": {"150 K": 2.9e-24, "450 K": 1e-22}, "its_activation_energy_near_300_K_eV": 0.08}}, "agreement_between_methods": {"the_level_lies": {"in the gap's lower half": "HSE06, DD-r²SCAN, HISS and r²SCAN"}, "the_lower_barrier_on_the_curves_is": {"the hole's": "HSE06, DD-r²SCAN, HISS and r²SCAN"}, "the_electron's_capture_is": {"inverted": "HSE06, DD-r²SCAN, HISS and r²SCAN"}, "the_hole's_capture_is": {"not inverted": "HSE06, DD-r²SCAN, HISS and r²SCAN"}, "range_of_λ_among_the_hybrids_as_percent_of_its_mean": 11}, "atoms_in_HSE06": {"orbital_that_takes_the_carrier": "By Löwdin's projections at x = 0.5 and one k-point, which can make like atoms differ, it has 64% on Cr1 (mostly d), 6% on N1 (mostly p), 6% on N4 (mostly p) and 5% on N2 (mostly p), and 1% on the half of the atoms that is furthest from the defect.", "bonds_and_near_distances_that_change_most_Å_from_+2_to_+1": ["Al1–N1 2.026 → 1.943", "N4–Cr1 1.807 → 1.884", "N1–Cr1 1.786 → 1.861", "N2–Al2 1.994 → 1.929", "N3–Al3 1.993 → 1.929", "N2–Cr1 1.797 → 1.861"], "columns": "atom | place at x = 0, in Å from the defect's middle | move to x = 1, in Å | moments at x = 0 and 1, in μB | Bader charges likewise", "nearest_atoms": ["Cr1 | 0.00 0.00 0.00 | -0.01 0.00 -0.01 | 1.02 1.89 | 1.88 1.80", "N1 | 1.48 -0.85 -0.52 | 0.05 -0.03 -0.04 | -0.02 0.00 | -1.96 -2.12", "N2 | -1.50 -0.83 -0.55 | -0.05 -0.05 -0.01 | -0.01 0.00 | -1.97 -2.13", "N3 | -0.02 1.71 -0.55 | 0.02 0.07 -0.01 | -0.01 0.00 | -1.98 -2.13", "N4 | 0.00 0.00 1.81 | 0.00 0.00 0.07 | 0.00 0.01 | -1.98 -2.14", "Al1 | 1.55 -0.89 -2.54 | 0.01 0.00 0.04 | 0.00 0.01 | 2.48 2.48", "Al2 | -1.55 -2.74 0.04 | -0.01 0.02 0.00 | 0.00 0.01 | 2.48 2.48", "Al3 | 1.59 2.71 0.04 | -0.02 -0.01 0.00 | 0.00 0.01 | 2.48 2.48"]}, "curves_in_HSE06": {"columns": "x | Q in u½Å | the cell's energy in eV above its own minimum, of Cr_Al(+2) | of Cr_Al(+1). Brackets mark a point that the curve leaves out, as one charge's electrons are changing their state there or before it, and a dash one that wasn't obtained.", "points": ["-2.08 | -1.67 | 2.613 | 5.582", "-1.55 | -1.25 | 1.411 | 3.761", "-1.03 | -0.83 | 0.610 | 2.352", "-0.51 | -0.41 | 0.147 | 1.281", "0.00 | 0.00 | 0.000 | 0.550", "0.25 | 0.20 | 0.033 | 0.307", "0.50 | 0.40 | 0.132 | 0.136", "0.75 | 0.60 | 0.292 | 0.034", "1.00 | 0.80 | 0.512 | 0.000", "1.51 | 1.21 | (0.944) | 0.137", "2.07 | 1.66 | – | 0.594", "2.65 | 2.13 | – | 1.394", "3.27 | 2.63 | – | 2.592"]}, "host_crystal": {"primitive_cell_Å": ["3.1071 0.0000 0.0000", "-1.5536 2.6908 0.0000", "0.0000 0.0000 4.9789"], "supercell_matrix": [[-4, 0, 0], [1, -2, 2], [2, 5, 0]], "nearest_image_Å": 12.4, "means_over_directions_in_r²SCAN": {"optical_permittivity": 4.24, "static_permittivity": 8.23, "mean_longitudinal_optical_phonon_meV": 113}, "masses_of_one_band_and_valley_in_HSE06": {"electron": {"density_of_states": 0.3, "harmonic_mean": 0.3}, "hole": {"density_of_states": 1.6, "harmonic_mean": 0.64}}}, "run_times": ["HSE06 relaxation and search for lower electronic states in our DFT code, 3 runs (160 atoms): 17 to 36 s each on one H100.", "HSE06 in our DFT code: both charges' relaxations, the points of both curves, and the searches for lower electronic states (160 atoms): 169 s on one H100.", "HSE06 relaxation of the perfect supercell, and band edges in the primitive cell, in our DFT code (160 atoms): 16 s on one H200.", "HSE06 electron–phonon couplings with the band edges in our DFT code (160 atoms): 115 s on one H100.", "DD-r²SCAN in our DFT code: both charges' relaxations, the points of both curves, and the searches for lower electronic states (160 atoms): 200 s on one H100.", "DD-r²SCAN relaxation of the perfect supercell, and band edges in the primitive cell, in our DFT code (160 atoms): 17 s on one H200.", "HISS in our DFT code: both charges' relaxations, the points of both curves, and the searches for lower electronic states (160 atoms): 202 s on one H100.", "HISS relaxation of the perfect supercell, and band edges in the primitive cell, in our DFT code (160 atoms): 34 s on one H200.", "r²SCAN in our DFT code: both charges' relaxations, the points of both curves, and the searches for lower electronic states (160 atoms): 609 s on 32 vCPUs (AMD EPYC 9755).", "r²SCAN relaxation of the perfect supercell, and band edges in the primitive cell, in our DFT code (160 atoms): 12 s on one H200."]}